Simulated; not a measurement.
{"formula": "CoNb2O6", "space_group": "Pbcn", "property": "band gap and magnetic moments under pressure", "method": {"name": "r²SCAN+U (U = 2.3 eV on Co), from cells of slightly less and more volume with the shape and atoms relaxed, at 0 K", "program": "dft", "known_error": "In our tests of r²SCAN on nine mostly stiff crystals without moments, the gap's dE/d ln V was on average 1.0 eV from the measured one and its dE/dP 7 meV per GPa, though a soft crystal's error per GPa can be many times that, and those tests say nothing of a magnet's slopes."}, "notes": ["The remaining notes are on the crystal's structure and ground state.", "In our tests on oxides, the gap in r²SCAN with a U missed measured ones by 0.5 eV on average, and was about as often too wide as too narrow.", "r²SCAN+U can choose the wrong magnetic order, or give one to a crystal that really has none."], "caution": "The crystal's structure or ground state is in some doubt; see the notes after the results.", "structure": {"cell": {"a": 14.157, "b": 5.744, "c": 5.046}, "sites": [["Co", "4c", 0, 0.1588, 0.25], ["Nb", "8d", 0.1598, 0.3188, 0.7482], ["O", "8d", 0.0789, 0.1188, 0.907], ["O", "8d", 0.0958, 0.3947, 0.425], ["O", "8d", 0.2445, 0.3753, 0.0773]], "relaxed_in": "r²SCAN+U (U = 2.3 eV on Co)", "starting_structure": "a measured one from the Crystallography Open Database"}, "values": {"gap_slope_with_pressure_meV_per_GPa": -27.7, "gap_slope_with_log_volume_eV": 4.46, "least_direct_gap_slope_with_log_volume_eV": 4.27, "log_moment_slope_with_log_volume": -0.02, "hydrostatic_bulk_modulus_GPa": 161}, "ground_state": {"method": "r²SCAN+U", "program": "dft", "energy_above_hull_meV_per_atom": 0, "band_gap_eV": 2.88, "magnetic_order": "ferromagnetic", "kind_of_order_is_decided_in_this_method": false}, "notes_on_the_results": {"notes": ["With 2% less and more volume (steps of 0.02 in ln V), and the shape and atoms relaxed, in the same magnetic order, the pressure changes by +3.38 and −3.06 GPa, which is a bulk modulus of 161 GPa. Each 1% of volume changes a by 0.32%, b by 0.41% and c by 0.27%.", "The r²SCAN+U gap changes by −87 meV when squeezed and by +91 meV when stretched, so dE/d ln V is 4.46 eV and dE/dP is −27.7 meV per GPa.", "The least direct gap changes by −83 meV when squeezed and by +88 meV when stretched, so its dE/d ln V is 4.27 eV and its dE/dP is −26.5 meV per GPa.", "The integral of the spin density's size, which is 0.34 μB per atom, changes by +0.04% when squeezed and by −0.04% when stretched, so d ln m/d ln V is −0.02. The net moment doesn't change.", "The remaining notes are on the crystal's structure and ground state.", "The magnetic order is undecided, since the lowest states are too close to rank with confidence.", "The gap depends on the order: in r²SCAN+U and on the same k-points, another state, with opposed spins and no net moment, has a gap that is 0.14 eV wider."]}, "run_times": {"this_property": ["r²SCAN+U relaxation in a fixed cell, 6 runs (36 atoms, 100 k-points, spin-polarised): from 50 s (2 steps) to 2.3 min (6 steps) on 16 vCPUs (AMD EPYC), summing to 8.8 min.", "r²SCAN+U single point with band energies, 3 runs (36 atoms, 100 k-points, bands at 57 k-points, spin-polarised): 53 to 68 s each on 16 vCPUs (AMD EPYC), summing to 3.0 min.", "Together these used 3.1 vCPU-hours."]}}